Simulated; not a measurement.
{"formula": "Mg6Sn2Si", "space_group": "Immm", "property": "Seebeck coefficient against doping and temperature", "of": {"carriers": "electrons"}, "method": {"name": "Boltzmann equation at a constant relaxation time, on r²SCAN's bands with spin–orbit coupling", "program": "The DFT code and BoltzTraP2 26.3.1", "known_error": "In our tests on 18 doped crystals with gaps under 1 eV in r²SCAN, it missed 76 measured coefficients by 24 μV/K in the median, and nine in ten by under 100."}, "notes": ["BoltzTraP2 interpolated the bands from 698 k-points that symmetry leaves distinct, and misses further points near the edges by about 2 meV.", "Each mass is that of one parabolic band with as many electrons and the same conductivity or Seebeck coefficient. Those are of the electrons alone, and count the undoped crystal's own among them.", "The values without an axis are for grains of all orientations side by side.", "While one sign of carrier conducts, the coefficient depends on how the relaxation time changes with energy, and not on its length. The second set of values has scattering in proportion to the density of states, which in doped crystals missed measurements by more, nearly always falling short, and sometimes had the wrong sign.", "The highest power factor is sought among the dopings of 10¹⁷ to 10²¹ per cm³ that give the coefficient the carriers' own sign, and leave the Fermi level within 0.5 eV of the gap.", "Doping only moves the Fermi level in the static crystal's bands, which is crude at 10²¹ per cm³. Phonon drag and polarons are left out, and whether the crystal can be so doped or so heated isn't calculated."], "caution": "Some of these results are doubtful; see the notes after them.", "structure": {"cell": {"a": 4.684, "b": 6.629, "c": 14.027}, "sites": [["Mg", "4g", 0, 0.2629, 0], ["Mg", "8l", 0, 0.2428, 0.3399], ["Sn", "4i", 0, 0, 0.1662], ["Si", "2c", 0.5, 0.5, 0]], "relaxed_in": "r²SCAN", "starting_structure": "a calculated one from the Materials Project"}, "values": {"net_doping_per_cm3": [1e+18, 1e+19, 1e+20, 1e+21], "seebeck_coefficient_microvolt_per_K": {"300 K": [-451, -300, -152, -41], "600 K": [-144, -294, -232, -79], "900 K": [-111, -154, -253, -110]}, "seebeck_coefficient_with_scattering_by_density_of_states_microvolt_per_K": {"300 K": [-299, -172, -81, -25], "600 K": [-1, -138, -153, -51], "900 K": [-19, -50, -168, -75]}, "seebeck_coefficient_by_axis_microvolt_per_K": {"a": {"300 K": [-416, -261, -128, -40], "600 K": [-114, -262, -211, -78], "900 K": [-84, -127, -237, -109]}, "b": {"300 K": [-499, -354, -170, -44], "600 K": [-139, -305, -246, -82], "900 K": [-115, -160, -263, -114]}, "c": {"300 K": [-534, -368, -179, -38], "600 K": [-215, -344, -250, -76], "900 K": [-153, -195, -268, -108]}}, "conductivity_over_relaxation_time_1e18_per_ohm_m_s": {"300 K": [0.12, 1.1, 11, 110], "600 K": [1.1, 1.5, 11, 100], "900 K": [4.4, 4.7, 12, 100]}, "conductivity_over_relaxation_time_by_axis_1e18_per_ohm_m_s": {"a": {"300 K": [0.23, 2.0, 15, 120], "600 K": [1.6, 2.2, 14, 120], "900 K": [5.9, 6.2, 14, 120]}, "b": {"300 K": [0.07, 0.69, 8.9, 100], "600 K": [0.91, 1.3, 9.5, 100], "900 K": [4.0, 4.3, 11, 98]}, "c": {"300 K": [0.057, 0.58, 7.9, 96], "600 K": [0.71, 1.1, 8.7, 92], "900 K": [3.4, 3.6, 9.7, 89]}}, "undoped_seebeck_coefficient_microvolt_per_K": {"300 K": -115, "600 K": -116, "900 K": -105}, "undoped_seebeck_coefficient_with_scattering_by_density_of_states_microvolt_per_K": {"300 K": 76, "600 K": 17, "900 K": -16}, "undoped_seebeck_coefficient_by_axis_microvolt_per_K": {"a": {"300 K": -122, "600 K": -87, "900 K": -79}, "b": {"300 K": -30, "600 K": -109, "900 K": -109}, "c": {"300 K": -219, "600 K": -187, "900 K": -148}}, "undoped_conductivity_over_relaxation_time_1e18_per_ohm_m_s": {"300 K": 0.038, "600 K": 1.0, "900 K": 4.4}, "undoped_conductivity_over_relaxation_time_by_axis_1e18_per_ohm_m_s": {"a": {"300 K": 0.071, "600 K": 1.5, "900 K": 5.9}, "b": {"300 K": 0.027, "600 K": 0.89, "900 K": 4.0}, "c": {"300 K": 0.017, "600 K": 0.69, "900 K": 3.3}}, "undoped_carriers_of_each_sign_per_cm3": {"300 K": 1.9e+17, "600 K": 5.7e+18, "900 K": 2.5e+19}, "fermi_level_above_the_conduction_band_bottom_eV": {"300 K": [-0.06, 0.0, 0.09, 0.3], "600 K": [-0.11, -0.07, 0.05, 0.29], "900 K": [-0.12, -0.11, 0.0, 0.27]}, "conductivity_mass_in_electron_masses": {"300 K": [0.26, 0.26, 0.26, 0.27], "600 K": [0.26, 0.26, 0.26, 0.27], "900 K": [0.27, 0.27, 0.27, 0.28]}, "seebeck_mass_in_electron_masses": {"300 K": [0.94, 1.0, 1.3, 1.4], "600 K": [1.3, 1.3, 1.4, 1.4], "900 K": [1.4, 1.4, 1.4, 1.4]}, "highest_power_factor_over_relaxation_time_1e10_W_per_m_K2_s": {"300 K": 27, "600 K": 76, "900 K": 130}, "doping_at_that_power_factor_per_cm3": {"300 K": 2e+20, "600 K": 4e+20, "900 K": 6e+20}, "seebeck_coefficient_at_that_power_factor_microvolt_per_K": {"300 K": -108, "600 K": -134, "900 K": -143}, "gap_of_these_bands_eV": 0.19}, "ground_state": {"method": "r²SCAN", "program": "dft", "energy_above_hull_meV_per_atom": 11, "magnetic_order": "none"}, "notes_on_the_results": {"notes": ["The undoped crystal's own electrons and holes change the coefficient by 10 μV/K or more up to 10¹⁸ per cm³ at 300 K, up to 10¹⁹ at 600 K and up to 10²⁰ at 900 K, and the second set's often at heavier doping and lower temperature too. Those values hang on the gap, and on giving electrons and holes the same relaxation time. r²SCAN usually makes a gap too narrow. HSE06 gives these bands a gap of 0.26 eV.", "The bands have a gap of 0.19 eV, against a gap of 0.29 eV without spin–orbit coupling.", "Within 0.3 eV of their bottom, the conduction bands have minima at the zone-boundary point k = (0, 0, 1) (one valley), at the zone-boundary point k = (0.5, 0, 0.5) (2 valleys, 0.04 eV higher), at the zone-boundary point k = (0.5, 0, 0.5) (2 valleys, 0.07 eV higher) and at the zone-boundary point k = (0, 0, 1) (one valley, 0.07 eV higher). Here k is in the reciprocal axes of the conventional cell. Valleys with a barrier of under 15 meV between them count as one.", "The undoped values hang on the gap, and the coefficient above all on the assumption that electrons and holes have the same relaxation time. At 300 and 600 K the two sets disagree even in its sign, so the bands alone don't settle it.", "The remaining notes are on the crystal's structure and ground state.", "In r²SCAN, a gap as narrow as this crystal's is often half the real one, or less."]}, "run_times": {"this_property": ["r²SCAN+SOC single point with band energies, 4 runs (9 atoms, 72 k-points): from 8 s (bands at 40 k-points) to 49 s (bands at 254 k-points) on 16 vCPUs, summing to 99 s.", "BoltzTraP2, band interpolation and Boltzmann transport (9 atoms, 9 bands, 698 irreducible k-points): 20 s on 4 vCPUs (Intel Xeon).", "BoltzTraP2, band interpolation and search for valleys (9 atoms, 9 bands, 698 irreducible k-points): 18 s on 4 vCPUs (Intel Xeon).", "Together these used 29 vCPU-minutes."]}}